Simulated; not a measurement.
{"formula": "MgFeZn", "space_group": "Imma", "property": "magnetocrystalline anisotropy and orbital moments", "method": {"name": "r²SCAN with spin–orbit coupling, in the projected form, by second variation, summed by tetrahedra, without the spins' canting", "program": "dft", "known_error": "On 20 ferromagnetic metals in our tests, given their measured structures and orders, it had the measured easy direction for 16 and the anisotropy constant within a factor of two for 10, but another order can reverse its sign. r²SCAN has no unique form for spins that can tilt. On 60 random magnets with small cells, in the DFT code but with smearing, older PAW data and coarser k-meshes, the spin–orbit part in its multicollinear form, which we trust less, differed from the projected form's by a median of 21%, and had the other sign for 6."}, "notes": ["The anisotropy is for 0 K, and includes the dipolar energy. We haven't tested the orbital moments against measurements.", "The remaining notes are on the crystal's structure and ground state.", "r²SCAN puts the magnetic metals Cr, Fe and Co too low in energy beside many of their compounds, so one that has been made can seem unstable, most of all where that element is among its competing phases.", "r²SCAN can give a metal moments that are too large, or that the real one lacks, and can choose the wrong order."], "structure": {"cell": {"a": 5.079, "b": 5.121, "c": 7.087}, "sites": [["Mg", "4e", 0, 0.25, 0.6208], ["Fe", "4c", 0.25, 0.25, 0.25], ["Zn", "4a", 0, 0, 0]], "relaxed_in": "r²SCAN", "starting_structure": "a guess, made by putting other elements into another crystal's structure, and relaxing or resizing it with learned potentials"}, "values": {"anisotropy_constant_MJ_per_m3": 0.37, "anisotropy_energy_meV_per_magnetic_atom": 0.11, "easy_axis": "b", "hard_axis": "a", "direction_is_clear_of_the_k_point_error": true, "orbital_moments_μB": {"spins along b": {"Fe": 0.069}, "spins along c": {"Fe": 0.064}}}, "ground_state": {"method": "r²SCAN", "program": "dft", "energy_above_hull_meV_per_atom": 94, "magnetic_order": "antiferromagnetic"}, "notes_on_the_results": {"notes": ["In the calculated order, spins are parallel out to 2.54 Å, and opposed in all of the Fe–Fe pairs at 4.37 Å and in all at 5.06 Å. The real crystal's pattern can be another.", "Spin–orbit coupling is added to the collinear state by second variation. In r²SCAN the spin moments within atomic spheres are Fe ±2.73 μB.", "The easiest direction is b. Spins along c cost 0.105 meV per magnetic atom more, and along a, the hardest, 0.209. The barrier between the first two is K = 0.366 MJ/m³, to within about 0.019 from the k-points and how they are summed.", "In meV per magnetic atom, the energy along c less that along b is made of +0.072 from spin–orbit coupling in second variation with smearing, +0.011 from removing the smearing and +0.023 from the dipolar fields between the atoms (without a sample's shape). Half the change in each element's spin–orbit energy is Mg −0.003, Fe +0.077, Zn −0.003. That splits what two elements cause together equally between them, and would add up to the first part if second order were exact.", "Orbital moments are means over a site's atoms, projected on orthogonalised (Löwdin) atomic orbitals, in second variation, and positive where parallel to the atom's spin.", "The dipolar part is summed over the spin density of the run without spin–orbit coupling. It leaves out each atom's field on itself, taking an atom to be all the points that lie nearest to it. With touching spheres as the atoms, it would be +0.024 meV per magnetic atom, in place of +0.023.", "In its projected form, r²SCAN sees the spin density only along the direction that is being tested, so a tilt of the spins away from that direction has no exchange field. Symmetry lets the spins cant when they lie along some of these directions. The projected form leaves out the energy of that canting, which can exceed the whole anisotropy, and reverse its sign.", "The finest k-mesh has 1,728 points. The directions' energies are summed on it by tetrahedra, which have no smearing but converge more slowly with the k-mesh. The density, the spin and orbital moments and the elements' shares have a Gaussian smearing of 0.1 eV. The PAW data and the cutoff, of 561 eV, are the defaults of the DFT code."]}, "run_times": {"this_property": ["r²SCAN single point (12 atoms, 216 k-points, spin-polarised): 21 s on 4 vCPUs (Intel Xeon).", "NumPy and SciPy, dipolar sum over the spin density: 4 s on 4 vCPUs (Intel Xeon).", "r²SCAN single point with force-theorem magnetic anisotropy, continued from the converged state (12 atoms, 216 k-points, 1,728-point k-mesh for the non-self-consistent bands, spin-polarised): 5.0 min on 4 vCPUs (Intel Xeon).", "Together these used 22 vCPU-minutes."]}}